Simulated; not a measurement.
{"formula": "Nb3Br8", "space_group": "R-3m", "property": "the optical frequencies, with the atoms that move in each", "method": {"name": "lattice dynamics at Γ, starting from the crystal as relaxed in r²SCAN", "program": "our DFT code", "run_in": "r²SCAN", "as_run": ["Our DFT code calculated the vibrations at Γ from displacements in r²SCAN, for the relaxed crystal, in its magnetic order."], "in_general": "The harmonic frequencies at the zone centre of the primitive cell are calculated in the ground state's own method and magnetic order, for a metal or an insulator. They leave out the longitudinal shift, anharmonicity and the rest of the zone, so they can't show that a crystal is stable. Against 15 or more crystals' measurements, r²SCAN's and HSE06's highest frequency was typically 2 or 3% off, more if soft. Our DFT code gives the force constants, or VASP the forces on displaced atoms, from which our own scripts take them. The scripts impose the crystal's symmetry and the acoustic sum rule, and find the modes."}, "notes": ["Our DFT code calculated the vibrations at Γ from displacements in r²SCAN, for the relaxed crystal, in its magnetic order."], "caution": "Some of these results are doubtful; see the notes after them.", "structure": {"cell": {"a": 7.132, "c": 40.671}, "sites": [["Nb", "18h", 0.1339, 0.8661, 0.4154], ["Br", "6c", 0, 0, 0.2166], ["Br", "6c", 0, 0, 0.3666], ["Br", "18h", 0.1644, 0.8356, 0.9531], ["Br", "18h", 0.1654, 0.8346, 0.5414]], "relaxed_in": "r²SCAN", "starting_structure": "a measured one from the Crystallography Open Database"}, "values": {"lowest_optical_vibration_at_Γ_in_cm⁻¹": 14, "highest_vibration_at_Γ_without_the_longitudinal_shift_in_cm⁻¹": 303}, "notes_on_the_results": {"notes": ["Optical vibrations at Γ in cm⁻¹, each with the element that has the largest share of its kinetic energy: 14 (×2, 69% Br), 29 (69% Br), 67 (×2, 98% Br), 67 (×2, 99% Br), 82 (×2, 90% Br), 86 (×2, 89% Br), 88 (73% Br), 90 (72% Br), 114 (×2, 87% Br), 116 (×2, 88% Br), 117 (97% Br), 118 (98% Br), 122 (99% Br), 123 (100% Br), 129 (×2, 88% Br), 129 (×2, 89% Br), 134 (99% Br), 135 (99% Br), 136 (93% Br), 137 (92% Br), 143 (×2, 93% Br), 143 (×2, 92% Br), 154 (×2, 88% Br), 155 (×2, 87% Br), 167 (97% Br), 167 (97% Br), 171 (×2, 93% Br), 172 (×2, 94% Br), 193 (88% Br), 196 (×2, 59% Nb), 196 (88% Br), 196 (×2, 59% Nb), 211 (72% Nb), 212 (71% Nb), 243 (×2, 79% Nb), 245 (×2, 79% Nb), 272 (83% Nb), 273 (84% Nb), 274 (×2, 70% Nb), 276 (×2, 69% Nb), 298 (61% Nb), 303 (60% Nb). In a polar crystal these are the transverse frequencies.", "The lowest frequency is too near zero to tell whether the crystal would distort, since for such a vibration a real one under 20 cm⁻¹ can't be told from an imaginary one.", "Each element's frequency in cm⁻¹, if one of its atoms moved in every primitive cell, all in step, with the other atoms held, as a root mean square over sites and directions: Nb 217 and Br 145. The root mean square of all the frequencies at Γ, with the three acoustic ones as zero, is 168 cm⁻¹."], "on_the_method": {"caveats": ["The lowest frequency is too near zero to tell whether the crystal would distort, since for such a vibration a real one under 20 cm⁻¹ can't be told from an imaginary one."]}}, "run_times": {"this_calculation": ["Our DFT code, r²SCAN finite-difference Γ-point phonons with their ground state, 2 runs (22 atoms, spin-polarised): 26 min (81 k-points) and 3.0 h (338 k-points) on 16 vCPUs."]}}